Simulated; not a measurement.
{"formula": "YMg5", "space_group": "P-62m", "property": "plasma frequency and Fermi velocity", "method": {"name": "r²SCAN", "program": "The DFT code and BoltzTraP2 26.3.1", "known_error": "In our tests on 28 metals, its plasma frequencies missed the measured ones by 13% in the median and were mostly too high, most of all in the magnets Fe and FeSn, at 1.7 and 2.6 times the measured."}, "notes": ["BoltzTraP2 interpolated the bands from 784 irreducible k-points. The sums over the Fermi surface are at 300 K, without spin–orbit coupling. The plasma frequency is Drude's, unscreened. All electrons are taken to have one mean free path λ, which isn't calculated. Correlations that make electrons heavier are left out."], "caution": "The crystal's structure or ground state is in some doubt; see the notes after the results.", "structure": {"cell": {"a": 5.769, "c": 5.096}, "sites": [["Y", "1a", 0, 0, 0], ["Mg", "2c", "1/3", "2/3", 0], ["Mg", "3g", 0.382, 0, 0.5]], "relaxed_in": "r²SCAN", "starting_structure": "a calculated one from the Open Quantum Materials Database"}, "values": {"plasma_frequency_eV": 4.1, "rms_fermi_velocity_1e5_m_per_s": 5.77, "resistivity_times_mean_free_path_1e-16_ohm_m2": 18.6, "lowest_plasma_frequency_eV": 3.58, "highest_plasma_frequency_eV": 4.34, "resistivity_times_mean_free_path_along_best_axis_1e-16_ohm_m2": 18.2, "resistivity_times_mean_free_path_along_worst_axis_1e-16_ohm_m2": 19.5}, "ground_state": {"method": "r²SCAN", "program": "dft", "energy_above_hull_meV_per_atom": 49, "magnetic_order": "none"}, "notes_on_the_results": {"notes": ["The plasma frequency is 4.34 eV in the ab plane and 3.58 along c, with a root mean square of 4.10. On their own k-mesh, these sums have 0.47 states per eV and atom at the Fermi level.", "The resistivity times λ is 18.2 × 10⁻¹⁶ Ω m² in the ab plane and 19.5 along c, with a harmonic mean of 18.6.", "The remaining notes are on the crystal's structure and ground state.", "Another structure of this formula, one from Alexandria in space group Cmmm, lies 26 meV per atom below the crystal."]}, "run_times": {"this_property": ["r²SCAN single point with band energies, 2 runs (6 atoms, 392 k-points): 17 s (bands at 50 k-points) and 24 s (bands at 133 k-points) on 4 vCPUs (Intel Xeon).", "r²SCAN single point with band energies, 5 runs (6 atoms, 392 k-points): from 5 s (bands at 300 k-points) to 16 s (bands at 784 k-points) on 16 vCPUs, summing to 52 s.", "BoltzTraP2, band interpolation and Boltzmann transport, 4 runs (6 atoms): from 5 s (4 bands, 50 irreducible k-points) to 13 s (4 bands, 784 irreducible k-points) on 4 vCPUs (AMD EPYC), summing to 31 s.", "Together these used 19 vCPU-minutes."]}}